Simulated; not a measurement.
{"formula": "SrGa2O4", "space_group": "P2_1", "property": "refractive index and optical absorption", "method": {"name": "r²SCAN by independent particles, moved to HSE06's gap, without excitons, local fields, phonons or spin–orbit coupling", "program": "dft", "known_error": "In our tests on 54 crystals with direct gaps over 1.2 eV, it missed the refractive index measured below the gap by 3% on average, while Abbe numbers were about a quarter too high, and absorption near the edge was often only half the measured."}, "notes": ["The remaining notes are on the crystal's structure and ground state.", "The gap in r²SCAN is typically 20 to 30% too narrow, by our tests."], "caution": "The crystal's structure or ground state is in some doubt; see the notes after the results.", "values": {"refractive_index_at_long_wavelengths": 1.74, "electronic_permittivity": 3.01, "refractive_index_at_589_nm": 1.76, "refractive_index_at_589_nm_by_polarisation": {"at 14° from c": 1.74, "along b": 1.77, "at 18° from a": 1.77}, "birefringence_at_long_wavelengths": 0.028, "birefringence_at_589_nm": 0.029, "abbe_number": 42, "onset_of_direct_absorption_at_1_per_μm_eV": 4.86, "onset_above_band_gap_eV": 0.05, "onset_of_direct_absorption_at_10_per_μm_eV": 5.49, "direct_absorption_at_589_nm_per_μm": 0, "efficiency_of_an_ideal_solar_cell_0.5_μm_thick_by_direct_absorption_percent": 0.0}, "structure": {"cell": {"a": 5.316, "b": 8.984, "c": 8.496, "beta": 93.77}, "sites": [["Sr", "2a", 0.1964, 0, 0.0361], ["Sr", "2a", 0.2459, 0.008, 0.49], ["Ga", "2a", 0.1927, 0.6756, 0.3242], ["Ga", "2a", 0.2239, 0.6726, 0.7159], ["Ga", "2a", 0.2694, 0.3449, 0.2024], ["Ga", "2a", 0.2942, 0.333, 0.8094], ["O", "2a", 0.0627, 0.7931, 0.852], ["O", "2a", 0.0894, 0.4841, 0.7298], ["O", "2a", 0.0961, 0.7361, 0.5201], ["O", "2a", 0.1165, 0.1568, 0.7898], ["O", "2a", 0.3419, 0.4925, 0.3469], ["O", "2a", 0.3694, 0.4075, 0.0103], ["O", "2a", 0.3944, 0.8293, 0.2699], ["O", "2a", 0.4293, 0.1685, 0.2643]], "relaxed_in": "r²SCAN", "starting_structure": "a guess, made by putting other elements into another crystal's structure, and relaxing or resizing it with learned potentials"}, "ground_state": {"method": "r²SCAN", "program": "dft", "energy_above_hull_meV_per_atom": 7, "magnetic_order": "none"}, "notes_on_the_results": {"notes": ["Every transition is moved up by 1.09 eV, which makes the least direct gap 4.81 eV, as in HSE06. That is also its band gap.", "The transition across r²SCAN's least direct gap, at Γ, is allowed: its Kane energy 2|p|²/m is 1.76 eV, as a mean over polarisations. Another strong transition lies only 0.08 eV higher, and isn't counted.", "Some polarisation reaches 1 per μm at 4.82 eV, and at 4.93 eV all of them do, a spread of 0.12 eV. The first polarisation lies at 34° from a and the last along b, 90° apart.", "Up to 12 eV, the mean ε₂, smoothed, has a peak of 2.9 at 9.7 eV.", "The onsets share the error of HSE06's gap. In our tests on crystals other than halides to which it gave 4 to 6 eV, HSE06 missed 14 measured band gaps by 0.4 eV on average, nearly always too narrow, and 28 edges of absorption by as much, either way.", "The remaining notes are on the crystal's structure and ground state.", "The crystal lies 7 meV per atom above another structure of this formula, one from the Materials Project in space group P2_1/c."]}, "run_times": {"this_property": ["HSE06 single point with band energies (28 atoms, 16 k-points, bands at 4 k-points): 59 s on 16 vCPUs (AMD EPYC).", "r²SCAN single point with independent-particle optics, 2 runs (28 atoms, 54 k-points): 46 s (1 k-point for the optics, 69 empty bands) and 11 min (106 empty bands) on 16 vCPUs (AMD EPYC).", "Together these used 3.3 vCPU-hours."]}}